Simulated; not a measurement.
{"fragment": "CH2C(O)CHCCHC", "formula": "C6H4O", "face": "Ir(111)", "about": "Part of a network of reactions for the thermal atomic layer deposition of Ir on itself. The slab was cut from the crystal at rev-vdW-DF2's lattice (a = 3.859 Å), and is 11.1 Å thick, with its lowest 67% of atoms held. In rev-vdW-DF2's tests of this slab with Cl, CO and an adatom, a finer k-mesh than the energies' moved an energy of adsorption by up to 0.02 eV (1.0%), a wider cell (where the site was the same) by 0.05 eV (2.3%), and more held layers by 0.06 eV (2.9%), where the percentages are of those energies' mean size.", "method": "Plane-wave PAW DFT. rev-vdW-DF2 made the structures and vibrations, from starts that learned potentials proposed, and r²SCAN+rVV10, optB88-vdW and RPBE are single points on those structures. optB88-vdW is close kin to rev-vdW-DF2, so their agreement shows little, and RPBE has no dispersion, so it binds large fragments too weakly. A star marks what is adsorbed. Each fragment is alone in its cell on a clean face, where a film that grows is crowded and rough. Energies are electronic, with no zero-point energy unless they say so. The slab is Ir96, with its lowest 64 atoms held, in a cell of 1.03 nm² by 27.5 Å, with a dipole correction. Its k-mesh is 2×2 shifted for structures and 3×3 shifted for energies, which are extrapolated from a Gaussian smearing of 0.2 eV. Each energy had a search for lower electronic states. rev-vdW-DF2's also tested for a magnet, and the other methods have spin only where it found one. Free molecules and solids were relaxed in rev-vdW-DF2 too, in cells and meshes of their own, and each method has one cutoff for them and the slab. Atoms count as bonded within 1.22 times the sum of their covalent radii plus 0.1 Å, and hollows of different stacking aren't told apart. Wavenumbers are with the slab held still, so by the reduced mass the stretch of a bond to one of its atoms is too low, by up to about half where that atom is much the lighter.", "search": "The learned potential PET-MAD relaxed 112 starts, which were made by docking it at random sites. It then tried 96 changes to the lowest. Another learned potential relaxed 144 more starts. DFT relaxed 5 of the proposed structures.", "known_errors": ["Against 9 binding energies of H, O and small molecules on Ru, Rh and Ir, derived from measurements, the mean absolute error was 0.33 eV (29% of the mean size) in rev-vdW-DF2, 0.49 (43%) in r²SCAN+rVV10, 0.33 (29%) in optB88-vdW and 0.29 (25%) in RPBE. In rev-vdW-DF2, all of them were too strong. RPBE's error is mostly that of NH₃ and two alkanes, which it binds too weakly or not at all. In rev-vdW-DF2, 7 differences between them of over 0.2 eV (0.61 on average) were 25% off, and 100% had the right sign. So rev-vdW-DF2 missed our pass mark (0.2 eV and 25%, with differences under 50% off and 85% right in sign). Trends between faces are barely tested. No measured case had a halogen, a precursor or a large ligand, or was on Mo or a compound.", "A random 75 early fragments were searched again, about three times as hard and from another seed. In rev-vdW-DF2 that found a state over 0.1 eV lower (3% of a mean formation energy) in 6 of them, by at most 0.8 eV. The larger ones among them had had about 50 to 65 starts on PET-MAD, where later ones have 112."], "first_starts_that_became_something_else_on_PET-MAD": {"CH2CCHCCHC* + O*": 3, "cyclo[C(O)CH(CCHC)CH2]*": 2, "cyclo[C(O)CCCHCCH2]* + H*": 1, "cyclo[C(CHC)CH2C(O)CH]*": 1, "others": 1}, "formation_energy_eV": {"reaction": "6 CH4(g) + H2O(g) → CH2C(O)CHCCHC* + 11 H2(g)", "rev-vdW-DF2": 5.93, "r²SCAN+rVV10": 6.36, "optB88-vdW": 6.09, "RPBE": 8.51, "range": "2.58 eV, 38% of their mean size (0.43 eV without RPBE)", "signs": "agree"}, "in_rev-vdW-DF2": {"bonded": "C to 3 Ir; C to 1 Ir (×3); C to 2 Ir; O to 1 Ir", "bonds_to_the_slab_Å": {"C1–Ir(s)": [1.98, 2.06, 2.12], "C2–Ir(s)": [2.17], "C4–Ir(s)": [2.06, 2.36], "C5–Ir(s)": [2.17], "C8–Ir(s)": [2.17], "O11–Ir(s)": [2.07]}, "own_bonds_Å": {"C1–C2": 1.45, "C2–C4": 1.47, "C4–C5": 1.48, "C5–C7": 1.47, "C7–C8": 1.48, "C7–O11": 1.31}, "bader_charge_e": -0.94, "bader_charges_e": {"C1": -0.38, "C2": -0.06, "C4": -0.17, "C5": -0.11, "C7": 0.69, "C8": -0.11, "O11": -1.03}, "work_function_eV": {"clean": 5.75, "with_it": 4.99}, "d_band_centre_of_the_bonded_atoms_when_clean_eV": -2.13, "largest_move_of_a_slab_atom_Å": 0.19, "wavenumbers_cm-1": "147 167 236 329 343 381 396 432 462 469 520 550 567 632 656 755 837 860 881 989 996 1040 1092 1131 1156 1263 1303 1338 1404 2988 3007 3023 3066", "poses_and_their_eV_above_it_on_the_structures_mesh": [["C to 3 Ir; C to 1 Ir (×3); C to 2 Ir; O to 1 Ir", 0.0], ["C to 3 Ir; C to 1 Ir (×3); C to 2 Ir; O to 1 Ir", 0.04], ["C to 3 Ir; C to 1 Ir (×4); C to 2 Ir; O to 1 Ir", 0.17], ["C to 3 Ir; C to 1 Ir (×3); C to 2 Ir", 0.3]], "structure_Å": "C1 0.00 0.00 1.34; C2 -1.18 0.38 2.10; H3 -1.12 1.13 2.90; C4 -2.47 -0.18 1.71; C5 -3.70 0.54 2.12; H6 -3.57 1.46 2.71; C7 -5.05 -0.04 2.14; C8 -6.26 0.80 2.24; H9 -6.08 1.81 2.63; H10 -7.08 0.29 2.74; O11 -5.22 -1.33 2.08; Ir(s) 0.14 -1.50 0.06; Ir(s) -1.32 1.01 0.03; Ir(s) 1.44 0.90 0.19; Ir(s) -2.61 -1.47 0.10; Ir(s) -4.02 0.98 0.01; Ir(s) -6.77 0.94 0.13; Ir(s) -5.38 -1.50 0.02"}, "run_times": ["a search for a fragment's poses with the learned potential PET-MAD (107 atoms): 1,083 s on 16 vCPUs (AMD EPYC).", "relaxations with a learned potential, and not DFT (107 atoms): 14 s on one shared H100.", "rev-vdW-DF2 relaxation of a slab, 6 runs (96 to 107 atoms): 58 to 199 s each on 16 vCPUs (AMD EPYC).", "rev-vdW-DF2 single point on a slab, with a search for lower electronic states, 3 runs (96 to 107 atoms): 30 to 469 s each on 16 vCPUs (AMD EPYC).", "r²SCAN+rVV10 single point on a slab, with a search for lower electronic states, 2 runs (96 to 107 atoms): 206 to 343 s each on 16 vCPUs (AMD EPYC).", "optB88-vdW single point on a slab, with a search for lower electronic states, 2 runs (96 to 107 atoms): 52 to 141 s each on 16 vCPUs (AMD EPYC).", "RPBE single point on a slab, with a search for lower electronic states, 2 runs (96 to 107 atoms): 39 to 81 s each on 16 vCPUs (AMD EPYC).", "rev-vdW-DF2 force constants of an adsorbate by finite differences in the DFT code, 2 runs (107 atoms): 873 to 1,197 s each on 16 vCPUs (AMD EPYC)."]}